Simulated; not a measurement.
{"formula": "AgNiS4", "space_group": "P2/c", "property": "Bader charges", "method": {"name": "r²SCAN, with Bader's analysis of the density", "program": "our DFT code", "known_error": "In our tests on over 100 crystals, our DFT code's and VASP's mean charges of an element differed by 0.01 e in the median, and by about 0.3 e at most, in perchlorates, where our DFT code's match a calculation with all the electrons."}, "notes": ["A Bader charge is not an oxidation state: in a salt it's usually smaller, and in an alloy it also counts how the atoms share the space.", "Our own script averages the atoms' charges, and gives any maximum of the density on a bond between two like atoms of a non-metal or metalloid to those atoms.", "Electrons between the atoms, as in an electride, count as an atom's unless the density has a maximum there."], "structure": {"cell": {"a": 7.715, "b": 3.974, "c": 8.444, "beta": 119.4}, "sites": [["Ag", "2e", 0, 0.0482, 0.25], ["Ni", "2b", 0.5, 0.5, 0], ["S", "4g", 0.2405, 0.4193, 0.7314], ["S", "4g", 0.3065, 0.171, 0.5518]], "relaxed_in": "r²SCAN", "starting_structure": "a calculated one from the Alexandria database"}, "values": {"mean_charges_e": {"Ag": 0.52, "Ni": 0.62, "S": -0.28}, "mean_basin_volumes_Å3": {"Ag": 18.7, "Ni": 12.1, "S": 20.5}}, "ground_state": {"method": "r²SCAN", "program": "our DFT code", "energy_above_hull_meV_per_atom": 124, "magnetic_order": "none"}, "run_times": {"this_property": ["Our DFT code, r²SCAN single point with Bader charges (12 atoms, 440 k-points): 18 s on 16 vCPUs (AMD EPYC)."]}}